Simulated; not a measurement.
{"material": "amorphous LaTaO₄ on GaSb", "family": "amorphous insulators on silicon, germanium and other cubic channels", "design": {"channel": "GaSb", "host": "La", "guest": "Ta", "share": 0.5, "nitrogen": 0}, "what": "one periodic stack of amorphous LaTaO₄ and GaSb(001), with two interfaces", "formula": "Ga48La24Ta24O108Sb40", "method": "A stack is periodic, with two abrupt interfaces on GaSb(001), and has no native oxide, interlayer, hydrogen or fixed charge. Both of the channel's faces end in Ga. The insulator has just enough extra anions to take the electrons of the faces' cut bonds. The insulator was melted and quenched between the faces by the learned potential PET-MAD, with every mass set to 25 u, under restraints that keep the channel whole, its back bonds free of anions, the anions apart and the film unpolarised. Then r²SCAN relaxed it for up to about eight steps at one k-point, with the channel's inner planes held, and lined up the two sides by the potentials at their atoms. The insulator's edges are medians over 6 cells of the glass alone, which PET-MAD quenched and r²SCAN relaxed. They are from PBE0 with 1/ε∞ of exact exchange, in one snapshot of PET-MAD's zero-point and 300 K vibrations. The channel's edges are HSE06's at r²SCAN's lattice, with the valence edge raised as spin–orbit coupling raises r²SCAN's. The code is our DFT code, but for the channel's lattice and spin–orbit shift and the glass's ε∞, which are VASP's.", "check_against_measurements": {"summary": "This method failed its check, against internal photoemission from one group on 12 channels and photoemission from seven groups on silicon. Between channels, a change in the insulator's conduction edge over the channel's valence edge was 0.68 eV off (root mean square), where 0.5 was allowed and predicting no change gives 0.70. A change of insulator was 0.69 eV off for electrons, against 0.64, and 0.87 for holes, against 0.92. Without silica, both were about twice as far off as predicting no change. Against internal photoemission, the conduction edges of insulators other than silica lay 0.5 eV too low on silicon, on average, and 0.5 eV too high on germanium. Barriers for holes were 0.7 eV too high on average, and Al₂O₃'s and HfO₂'s on silicon 0.9 to 2.3 eV too high. Nine of the alloy channels weren't compared, SiGe among them. The channel's gap, which the barrier for electrons subtracts, is unchecked, as are the density, the permittivity and the bonds.", "properties": {}}, "caveats": ["The potential feels no long-range field, and it sets where the ions near the interface end up, and so the interface's dipole. Melting eight pairs again in r²SCAN moved their mean barriers by up to 0.7 eV, and the standard errors leave that out.", "A stack has a gap if r²SCAN gives it over 0.3 eV at its one k-point. The others are averaged in, and the mean is unsound if they are the majority.", "By our own rule, a cell is partly crystallised if its cations' strongest Bragg peak is over half a perfect crystal's. Glassy ones have 0.15 to 0.4 of it, and some lie between.", "The hybrid's gaps of these glasses can miss those of real films by about 2 eV either way. Silica's is 9.9 eV against a measured 8.9 (Afanas'ev and Stesmans, 2000)."], "this_stack": {"electron_barrier_ev": 1.863, "hole_barrier_ev": 3.418, "r2scan_gap_at_one_k_point_ev": 1.094}, "mean_of_all_stacks": {"electron_barrier_ev": 2.009, "hole_barrier_ev": 3.271, "percent_with_a_gap": 100.0}, "partly_crystallised": false, "strongest_bragg_peak_of_the_cations": 0.208, "mean_atom_of_the_channel_faces": {"bonds_to_insulator_anions": 2.0, "bonds_to_insulator_cations": 0.062, "bonds_along_the_face": 0.0, "share_with_under_four_bonds": 0.062}, "largest_force_left_ev_angstrom": 0.068, "quench_ps": 14.1, "structure_from_learned_potential": {"lattice_angstrom": [[12.272, 0.0, 0.0], [0.0, 12.272, 0.0], [0.0, 0.0, 34.168]], "sites_fractional": [["Ga", 0.9861, 0.9792, 0.4498], ["Ga", 0.293, 0.282, 0.4483], ["Ga", 0.0315, 0.485, 0.4614], ["Ga", 0.2838, 0.7741, 0.4478], ["Ga", 0.4753, 0.9656, 0.4485], ["Ga", 0.7406, 0.2325, 0.4364], ["Ga", 0.4771, 0.4787, 0.4395], ["Ga", 0.7816, 0.7742, 0.453], ["Sb", 0.1378, 0.3789, 0.4053], ["Sb", 0.3798, 0.1225, 0.4056], ["Sb", 0.1257, 0.8698, 0.4052], ["Sb", 0.3766, 0.6307, 0.4004], ["Sb", 0.6225, 0.3712, 0.3983], ["Sb", 0.886, 0.1181, 0.4015], ["Sb", 0.6293, 0.8683, 0.4055], ["Sb", 0.8821, 0.614, 0.4118], ["Ga", 0.0062, 0.2554, 0.3594], ["Ga", 0.2479, 0.0004, 0.3606], ["Ga", 0.9961, 0.7422, 0.3618], ["Ga", 0.2502, 0.5047, 0.3579], ["Ga", 0.4962, 0.2426, 0.3572], ["Ga", 0.7469, 0.9978, 0.3591], ["Ga", 0.5061, 0.7524, 0.3579], ["Ga", 0.7565, 0.5071, 0.3603], ["Sb", 0.125, 0.125, 0.3143], ["Sb", 0.375, 0.375, 0.3143], ["Sb", 0.125, 0.625, 0.3143], ["Sb", 0.375, 0.875, 0.3143], ["Sb", 0.625, 0.125, 0.3143], ["Sb", 0.875, 0.375, 0.3143], ["Sb", 0.625, 0.625, 0.3143], ["Sb", 0.875, 0.875, 0.3143], ["Ga", 0.0, 0.0, 0.2694], ["Ga", 0.25, 0.25, 0.2694], ["Ga", 0.0, 0.5, 0.2694], ["Ga", 0.25, 0.75, 0.2694], ["Ga", 0.5, 0.0, 0.2694], ["Ga", 0.75, 0.25, 0.2694], ["Ga", 0.5, 0.5, 0.2694], ["Ga", 0.75, 0.75, 0.2694], ["Sb", 0.125, 0.375, 0.2245], ["Sb", 0.375, 0.125, 0.2245], ["Sb", 0.125, 0.875, 0.2245], ["Sb", 0.375, 0.625, 0.2245], ["Sb", 0.625, 0.375, 0.2245], ["Sb", 0.875, 0.125, 0.2245], ["Sb", 0.625, 0.875, 0.2245], ["Sb", 0.875, 0.625, 0.2245], ["Ga", 0.0, 0.25, 0.1796], ["Ga", 0.25, 0.0, 0.1796], ["Ga", 0.0, 0.75, 0.1796], ["Ga", 0.25, 0.5, 0.1796], ["Ga", 0.5, 0.25, 0.1796], ["Ga", 0.75, 0.0, 0.1796], ["Ga", 0.5, 0.75, 0.1796], ["Ga", 0.75, 0.5, 0.1796], ["Sb", 0.125, 0.125, 0.1347], ["Sb", 0.375, 0.375, 0.1347], ["Sb", 0.125, 0.625, 0.1347], ["Sb", 0.375, 0.875, 0.1347], ["Sb", 0.625, 0.125, 0.1347], ["Sb", 0.875, 0.375, 0.1347], ["Sb", 0.625, 0.625, 0.1347], ["Sb", 0.875, 0.875, 0.1347], ["Ga", 0.9943, 0.0004, 0.0877], ["Ga", 0.2468, 0.251, 0.0914], ["Ga", 0.0044, 0.499, 0.0883], ["Ga", 0.2495, 0.7452, 0.0894], ["Ga", 0.5015, 0.9972, 0.0898], ["Ga", 0.7581, 0.2418, 0.0895], ["Ga", 0.5047, 0.4996, 0.09], ["Ga", 0.7478, 0.7515, 0.0868], ["Sb", 0.1373, 0.3732, 0.0425], ["Sb", 0.3697, 0.1243, 0.0487], ["Sb", 0.1126, 0.8616, 0.0456], ["Sb", 0.3796, 0.6204, 0.0447], ["Sb", 0.6329, 0.3693, 0.0477], ["Sb", 0.8705, 0.1202, 0.0378], ["Sb", 0.6205, 0.8813, 0.041], ["Sb", 0.8738, 0.6168, 0.043], ["Ga", 0.9992, 0.2607, 0.9985], ["Ga", 0.2581, 0.9781, 0.0097], ["Ga", 0.9958, 0.7347, 0.9956], ["Ga", 0.3181, 0.4457, 0.0035], ["Ga", 0.5039, 0.2431, 0.0071], ["Ga", 0.6961, 0.0384, 0.9919], ["Ga", 0.4871, 0.7569, 0.9979], ["Ga", 0.7851, 0.4538, 0.0017], ["O", 0.0307, 0.0427, 0.4961], ["O", 0.1911, 0.1543, 0.562], ["O", 0.8579, 0.9235, 0.8435], ["O", 0.8915, 0.3614, 0.9822], ["O", 0.4493, 0.6875, 0.7084], ["La", 0.176, 0.506, 0.6128], ["O", 0.3719, 0.1699, 0.922], ["O", 0.837, 0.4861, 0.8786], ["O", 0.7454, 0.5751, 0.5565], ["O", 0.2131, 0.1448, 0.7225], ["O", 0.5562, 0.9854, 0.4942], ["O", 0.3905, 0.3863, 0.4688], ["O", 0.5756, 0.4624, 0.5418], ["O", 0.3773, 0.0628, 0.8042], ["O", 0.2802, 0.4987, 0.9531], ["O", 0.472, 0.3789, 0.6083], ["Ta", 0.9503, 0.5761, 0.6576], ["O", 0.9203, 0.7974, 0.957], ["O", 0.5464, 0.5317, 0.7596], ["O", 0.8087, 0.4852, 0.6571], ["O", 0.9531, 0.7502, 0.5512], ["O", 0.0359, 0.2755, 0.5743], ["Ta", 0.6469, 0.2755, 0.841], ["O", 0.4415, 0.7568, 0.9431], ["Ta", 0.4589, 0.9425, 0.8165], ["O", 0.0951, 0.6398, 0.9704], ["O", 0.2174, 0.9747, 0.9549], ["O", 0.2548, 0.547, 0.8748], ["O", 0.3864, 0.9632, 0.5646], ["Ta", 0.151, 0.0101, 0.7012], ["O", 0.8963, 0.4228, 0.7984], ["O", 0.5703, 0.9689, 0.8527], ["O", 0.7186, 0.1904, 0.4863], ["O", 0.7114, 0.7238, 0.4981], ["O", 0.176, 0.6698, 0.5718], ["La", 0.6403, 0.4714, 0.6061], ["La", 0.9187, 0.9419, 0.5366], ["O", 0.6104, 0.1619, 0.8069], ["O", 0.2123, 0.9231, 0.7385], ["O", 0.5512, 0.9092, 0.7744], ["O", 0.0485, 0.2726, 0.7721], ["O", 0.4341, 0.3816, 0.6988], ["Ta", 0.6132, 0.1227, 0.5177], ["La", 0.1895, 0.8041, 0.789], ["Ta", 0.3974, 0.3207, 0.6515], ["O", 0.8802, 0.7065, 0.8571], ["O", 0.9408, 0.6565, 0.7883], ["La", 0.8129, 0.8468, 0.9119], ["O", 0.7014, 0.9819, 0.9416], ["O", 0.5852, 0.1426, 0.9782], ["O", 0.2481, 0.6874, 0.4903], ["O", 0.693, 0.7753, 0.6932], ["O", 0.5962, 0.195, 0.5658], ["O", 0.6599, 0.3554, 0.6984], ["O", 0.4832, 0.1872, 0.5004], ["O", 0.5802, 0.554, 0.4678], ["O", 0.0047, 0.0836, 0.7163], ["O", 0.5246, 0.6368, 0.8257], ["O", 0.2351, 0.7315, 0.9157], ["La", 0.4067, 0.9982, 0.6279], ["Ta", 0.4338, 0.6772, 0.6546], ["O", 0.9934, 0.8572, 0.7663], ["O", 0.732, 0.7858, 0.5821], ["La", 0.734, 0.0117, 0.8018], ["O", 0.3451, 0.5609, 0.6426], ["O", 0.1531, 0.0771, 0.8425], ["O", 0.0502, 0.3712, 0.4975], ["O", 0.733, 0.4813, 0.9506], ["O", 0.3937, 0.3126, 0.7745], ["Ta", 0.1582, 0.4306, 0.8556], ["La", 0.7312, 0.106, 0.6103], ["O", 0.5033, 0.5392, 0.9156], ["Ta", 0.1405, 0.2972, 0.5329], ["O", 0.8421, 0.7032, 0.636], ["O", 0.9104, 0.2961, 0.7025], ["O", 0.74, 0.3041, 0.6203], ["O", 0.028, 0.3139, 0.8529], ["O", 0.9428, 0.629, 0.7083], ["O", 0.1158, 0.8508, 0.5153], ["O", 0.2074, 0.4141, 0.8048], ["O", 0.3683, 0.8798, 0.9922], ["Ta", 0.0585, 0.125, 0.5948], ["O", 0.8756, 0.8852, 0.47], ["Ta", 0.7853, 0.3371, 0.672], ["La", 0.4192, 0.3462, 0.9094], ["La", 0.9162, 0.3496, 0.9143], ["O", 0.9346, 0.1125, 0.8206], ["O", 0.7398, 0.5784, 0.808], ["La", 0.4161, 0.6777, 0.8772], ["O", 0.5609, 0.4138, 0.8527], ["O", 0.6011, 0.6518, 0.9868], ["O", 0.7032, 0.0122, 0.5483], ["La", 0.2321, 0.0049, 0.5208], ["Ta", 0.0179, 0.0069, 0.8492], ["O", 0.5741, 0.6634, 0.6316], ["O", 0.0524, 0.8967, 0.6777], ["O", 0.2491, 0.3323, 0.642], ["O", 0.1896, 0.4339, 0.7223], ["Ta", 0.9362, 0.2745, 0.808], ["O", 0.0773, 0.4771, 0.9102], ["Ta", 0.6047, 0.5115, 0.8096], ["O", 0.8208, 0.2048, 0.7688], ["O", 0.0852, 0.1375, 0.6468], ["O", 0.4428, 0.1771, 0.6541], ["O", 0.6527, 0.3629, 0.7912], ["Ta", 0.7005, 0.8149, 0.6387], ["O", 0.0357, 0.6018, 0.4942], ["O", 0.0926, 0.9744, 0.581], ["Ta", 0.9095, 0.7978, 0.8087], ["O", 0.3531, 0.8954, 0.4689], ["O", 0.5844, 0.9099, 0.6222], ["O", 0.0419, 0.5332, 0.8363], ["La", 0.3413, 0.4954, 0.7503], ["La", 0.1072, 0.2887, 0.6937], ["O", 0.2427, 0.3136, 0.8772], ["O", 0.5746, 0.2256, 0.8865], ["Ta", 0.1256, 0.7015, 0.5216], ["La", 0.4355, 0.3328, 0.537], ["La", 0.8929, 0.8346, 0.7097], ["O", 0.7974, 0.004, 0.7353], ["O", 0.4186, 0.3482, 0.9804], ["La", 0.6022, 0.7317, 0.7514], ["O", 0.3593, 0.7983, 0.6357], ["O", 0.0054, 0.0268, 0.9009], ["La", 0.547, 0.2693, 0.7454], ["La", 0.5624, 0.8647, 0.5487], ["O", 0.2055, 0.6342, 0.7679], ["O", 0.5153, 0.685, 0.5375], ["O", 0.7969, 0.9256, 0.6462], ["O", 0.7761, 0.8164, 0.7802], ["Ta", 0.885, 0.5599, 0.8361], ["O", 0.3687, 0.8195, 0.8226], ["O", 0.2368, 0.3977, 0.5528], ["Ta", 0.8521, 0.6699, 0.5792], ["O", 0.0545, 0.8554, 0.8373], ["O", 0.6784, 0.703, 0.9077], ["O", 0.9441, 0.5587, 0.5955], ["La", 0.185, 0.1387, 0.9136], ["O", 0.7717, 0.1623, 0.6778], ["La", 0.246, 0.2045, 0.7912], ["Ta", 0.8639, 0.1363, 0.7223], ["La", 0.1525, 0.8255, 0.625], ["O", 0.3746, 0.9258, 0.8978], ["Ta", 0.631, 0.5919, 0.9392], ["Ta", 0.6224, 0.6018, 0.5166], ["Ta", 0.1749, 0.5827, 0.9301], ["La", 0.0562, 0.5187, 0.7606], ["O", 0.0792, 0.6595, 0.6446], ["O", 0.0354, 0.4496, 0.658], ["O", 0.2357, 0.225, 0.4946], ["O", 0.2412, 0.9811, 0.6575], ["O", 0.9083, 0.0921, 0.5851], ["O", 0.7955, 0.2663, 0.8518], ["La", 0.5275, 0.0588, 0.9169], ["O", 0.0515, 0.2366, 0.9481], ["Ta", 0.3126, 0.8543, 0.9388]]}, "structure_after_r2scan": {"lattice_angstrom": [[12.272, 0.0, 0.0], [0.0, 12.272, 0.0], [0.0, 0.0, 34.168]], "sites_fractional": [["Ga", 0.9883, 0.9865, 0.4493], ["Ga", 0.2948, 0.2945, 0.4489], ["Ga", 0.0283, 0.4975, 0.4616], ["Ga", 0.2888, 0.78, 0.4485], ["Ga", 0.4753, 0.9753, 0.4465], ["Ga", 0.7505, 0.2418, 0.4382], ["Ga", 0.4796, 0.4871, 0.4389], ["Ga", 0.7835, 0.7849, 0.4528], ["Sb", 0.138, 0.3869, 0.4062], ["Sb", 0.3764, 0.1304, 0.4061], ["Sb", 0.128, 0.8725, 0.4064], ["Sb", 0.3781, 0.6368, 0.4001], ["Sb", 0.6235, 0.3729, 0.3999], ["Sb", 0.888, 0.123, 0.4008], ["Sb", 0.63, 0.8739, 0.4054], ["Sb", 0.8799, 0.6183, 0.4131], ["Ga", 0.0102, 0.2598, 0.3592], ["Ga", 0.2485, 0.0023, 0.3606], ["Ga", 0.9985, 0.7436, 0.3623], ["Ga", 0.2526, 0.5077, 0.3578], ["Ga", 0.4986, 0.2444, 0.3575], ["Ga", 0.7486, 0.0012, 0.3588], ["Ga", 0.509, 0.7551, 0.3575], ["Ga", 0.7565, 0.5074, 0.3606], ["Sb", 0.125, 0.125, 0.3143], ["Sb", 0.375, 0.375, 0.3143], ["Sb", 0.125, 0.625, 0.3143], ["Sb", 0.375, 0.875, 0.3143], ["Sb", 0.625, 0.125, 0.3143], ["Sb", 0.875, 0.375, 0.3143], ["Sb", 0.625, 0.625, 0.3143], ["Sb", 0.875, 0.875, 0.3143], ["Ga", 0.0, 0.0, 0.2694], ["Ga", 0.25, 0.25, 0.2694], ["Ga", 0.0, 0.5, 0.2694], ["Ga", 0.25, 0.75, 0.2694], ["Ga", 0.5, 0.0, 0.2694], ["Ga", 0.75, 0.25, 0.2694], ["Ga", 0.5, 0.5, 0.2694], ["Ga", 0.75, 0.75, 0.2694], ["Sb", 0.125, 0.375, 0.2245], ["Sb", 0.375, 0.125, 0.2245], ["Sb", 0.125, 0.875, 0.2245], ["Sb", 0.375, 0.625, 0.2245], ["Sb", 0.625, 0.375, 0.2245], ["Sb", 0.875, 0.125, 0.2245], ["Sb", 0.625, 0.875, 0.2245], ["Sb", 0.875, 0.625, 0.2245], ["Ga", 0.0, 0.25, 0.1796], ["Ga", 0.25, 0.0, 0.1796], ["Ga", 0.0, 0.75, 0.1796], ["Ga", 0.25, 0.5, 0.1796], ["Ga", 0.5, 0.25, 0.1796], ["Ga", 0.75, 0.0, 0.1796], ["Ga", 0.5, 0.75, 0.1796], ["Ga", 0.75, 0.5, 0.1796], ["Sb", 0.125, 0.125, 0.1347], ["Sb", 0.375, 0.375, 0.1347], ["Sb", 0.125, 0.625, 0.1347], ["Sb", 0.375, 0.875, 0.1347], ["Sb", 0.625, 0.125, 0.1347], ["Sb", 0.875, 0.375, 0.1347], ["Sb", 0.625, 0.625, 0.1347], ["Sb", 0.875, 0.875, 0.1347], ["Ga", 0.9911, 0.003, 0.0882], ["Ga", 0.2438, 0.2537, 0.0917], ["Ga", 0.0024, 0.5013, 0.0883], ["Ga", 0.2473, 0.7465, 0.0898], ["Ga", 0.4995, 0.999, 0.0899], ["Ga", 0.7561, 0.2437, 0.0896], ["Ga", 0.5015, 0.5037, 0.0902], ["Ga", 0.7449, 0.754, 0.087], ["Sb", 0.1342, 0.3754, 0.0426], ["Sb", 0.3668, 0.1271, 0.0494], ["Sb", 0.1088, 0.8635, 0.0472], ["Sb", 0.3767, 0.6247, 0.0444], ["Sb", 0.6273, 0.371, 0.0489], ["Sb", 0.866, 0.1213, 0.0378], ["Sb", 0.6168, 0.883, 0.0406], ["Sb", 0.8683, 0.6188, 0.0439], ["Ga", 0.9923, 0.2647, 0.9995], ["Ga", 0.2531, 0.9811, 0.0119], ["Ga", 0.9892, 0.7408, 0.9981], ["Ga", 0.313, 0.4507, 0.004], ["Ga", 0.498, 0.2475, 0.0074], ["Ga", 0.6901, 0.0431, 0.9924], ["Ga", 0.4791, 0.7633, 0.9967], ["Ga", 0.7758, 0.4579, 0.0033], ["O", 0.0321, 0.0543, 0.4951], ["O", 0.187, 0.166, 0.5613], ["O", 0.8505, 0.9311, 0.8411], ["O", 0.8832, 0.3653, 0.9847], ["O", 0.4478, 0.7255, 0.7037], ["La", 0.1715, 0.5221, 0.6123], ["O", 0.363, 0.1773, 0.9238], ["O", 0.8317, 0.4994, 0.8846], ["O", 0.7449, 0.588, 0.5541], ["O", 0.2046, 0.1642, 0.7224], ["O", 0.5546, 0.0081, 0.4922], ["O", 0.3858, 0.4044, 0.469], ["O", 0.5699, 0.4806, 0.5422], ["O", 0.3598, 0.0653, 0.8034], ["O", 0.2705, 0.5038, 0.9544], ["O", 0.4712, 0.395, 0.61], ["Ta", 0.9444, 0.5939, 0.657], ["O", 0.9132, 0.8087, 0.961], ["O", 0.5515, 0.5717, 0.7597], ["O", 0.8033, 0.4989, 0.6577], ["O", 0.9548, 0.7681, 0.5512], ["O", 0.0429, 0.2951, 0.5766], ["Ta", 0.6303, 0.2774, 0.8401], ["O", 0.435, 0.7698, 0.9419], ["Ta", 0.4545, 0.9539, 0.8152], ["O", 0.0853, 0.6437, 0.9734], ["O", 0.2097, 0.9821, 0.9578], ["O", 0.2318, 0.5578, 0.8771], ["O", 0.3843, 0.9852, 0.562], ["Ta", 0.1461, 0.0309, 0.6978], ["O", 0.8711, 0.4336, 0.8022], ["O", 0.5614, 0.9786, 0.8529], ["O", 0.7376, 0.2035, 0.489], ["O", 0.7081, 0.7417, 0.4976], ["O", 0.1751, 0.6834, 0.5713], ["La", 0.637, 0.4922, 0.6055], ["La", 0.9145, 0.9593, 0.5361], ["O", 0.5962, 0.1671, 0.8027], ["O", 0.2016, 0.9444, 0.7366], ["O", 0.5486, 0.9255, 0.7732], ["O", 0.0312, 0.2895, 0.7727], ["O", 0.4262, 0.4058, 0.7012], ["Ta", 0.6179, 0.1396, 0.515], ["La", 0.1885, 0.8249, 0.7871], ["Ta", 0.3936, 0.3432, 0.6537], ["O", 0.8791, 0.719, 0.8574], ["O", 0.9, 0.655, 0.7883], ["La", 0.8141, 0.8577, 0.913], ["O", 0.6947, 0.9878, 0.9423], ["O", 0.5796, 0.1465, 0.9792], ["O", 0.2516, 0.6927, 0.4906], ["O", 0.6978, 0.7958, 0.6892], ["O", 0.582, 0.1957, 0.565], ["O", 0.652, 0.3649, 0.7003], ["O", 0.5063, 0.2225, 0.493], ["O", 0.5805, 0.5655, 0.4674], ["O", 0.998, 0.0955, 0.7167], ["O", 0.4403, 0.5701, 0.8248], ["O", 0.2238, 0.7374, 0.9191], ["La", 0.4056, 0.023, 0.625], ["Ta", 0.429, 0.7017, 0.6509], ["O", 0.9942, 0.8401, 0.7636], ["O", 0.7296, 0.7992, 0.5792], ["La", 0.7278, 0.0231, 0.7991], ["O", 0.3392, 0.5833, 0.6421], ["O", 0.1394, 0.0901, 0.8442], ["O", 0.0535, 0.3843, 0.498], ["O", 0.7193, 0.4825, 0.9531], ["O", 0.3806, 0.3186, 0.7752], ["Ta", 0.1382, 0.4366, 0.858], ["La", 0.7277, 0.1205, 0.6082], ["O", 0.4964, 0.5524, 0.9139], ["Ta", 0.1439, 0.3119, 0.5335], ["O", 0.8373, 0.7172, 0.6334], ["O", 0.9025, 0.3098, 0.7011], ["O", 0.7265, 0.3206, 0.6198], ["O", 0.0121, 0.3229, 0.8539], ["O", 0.9352, 0.648, 0.7074], ["O", 0.1226, 0.8627, 0.5147], ["O", 0.1935, 0.4235, 0.8078], ["O", 0.3622, 0.885, 0.993], ["Ta", 0.0563, 0.1415, 0.5952], ["O", 0.8775, 0.8946, 0.4702], ["Ta", 0.774, 0.3501, 0.6716], ["La", 0.4104, 0.3519, 0.9092], ["La", 0.9004, 0.3533, 0.9164], ["O", 0.9213, 0.1246, 0.822], ["O", 0.702, 0.5933, 0.8243], ["La", 0.392, 0.6771, 0.8761], ["O", 0.5578, 0.4106, 0.8564], ["O", 0.5894, 0.655, 0.9863], ["O", 0.7092, 0.0258, 0.5461], ["La", 0.2305, 0.02, 0.518], ["Ta", 0.0049, 0.0161, 0.8492], ["O", 0.5709, 0.6833, 0.6295], ["O", 0.0507, 0.9158, 0.6745], ["O", 0.2451, 0.3525, 0.6439], ["O", 0.1788, 0.4476, 0.7277], ["Ta", 0.9187, 0.2864, 0.8086], ["O", 0.0635, 0.479, 0.9133], ["Ta", 0.5802, 0.5139, 0.81], ["O", 0.8106, 0.216, 0.7681], ["O", 0.0833, 0.1518, 0.6478], ["O", 0.4375, 0.1995, 0.6605], ["O", 0.622, 0.3732, 0.7896], ["Ta", 0.7001, 0.8338, 0.6345], ["O", 0.0344, 0.6139, 0.4949], ["O", 0.0857, 0.9901, 0.5811], ["Ta", 0.9017, 0.8026, 0.8069], ["O", 0.3607, 0.8994, 0.4701], ["O", 0.5833, 0.931, 0.6195], ["O", 0.0227, 0.5416, 0.8379], ["La", 0.3297, 0.5071, 0.7581], ["La", 0.1007, 0.3093, 0.6941], ["O", 0.2286, 0.3239, 0.8804], ["O", 0.5616, 0.2178, 0.8844], ["Ta", 0.1281, 0.7134, 0.5207], ["La", 0.4373, 0.3478, 0.5357], ["La", 0.8921, 0.8547, 0.7068], ["O", 0.791, 0.0185, 0.7328], ["O", 0.4143, 0.3549, 0.9811], ["La", 0.603, 0.7509, 0.7449], ["O", 0.3562, 0.8213, 0.6303], ["O", 0.9911, 0.0248, 0.9013], ["La", 0.5281, 0.2691, 0.7422], ["La", 0.5593, 0.8824, 0.5455], ["O", 0.1925, 0.6493, 0.7715], ["O", 0.5135, 0.703, 0.5362], ["O", 0.7979, 0.9442, 0.641], ["O", 0.7723, 0.8331, 0.7776], ["Ta", 0.8641, 0.5697, 0.8392], ["O", 0.3753, 0.8232, 0.8214], ["O", 0.2395, 0.4123, 0.554], ["Ta", 0.8523, 0.6836, 0.5768], ["O", 0.0471, 0.8685, 0.8338], ["O", 0.6849, 0.7116, 0.9111], ["O", 0.9416, 0.5722, 0.5946], ["La", 0.1766, 0.144, 0.9145], ["O", 0.7649, 0.176, 0.6762], ["La", 0.2308, 0.2147, 0.7909], ["Ta", 0.858, 0.1525, 0.7209], ["La", 0.1507, 0.8412, 0.622], ["O", 0.3566, 0.9366, 0.8978], ["Ta", 0.6256, 0.5985, 0.9387], ["Ta", 0.6205, 0.6186, 0.5155], ["Ta", 0.1618, 0.5858, 0.9322], ["La", 0.0422, 0.5368, 0.7635], ["O", 0.0725, 0.6788, 0.6439], ["O", 0.0325, 0.4691, 0.6589], ["O", 0.2463, 0.2388, 0.4969], ["O", 0.2432, 0.0005, 0.656], ["O", 0.9067, 0.1152, 0.5843], ["O", 0.7788, 0.2737, 0.8512], ["La", 0.5167, 0.0593, 0.9177], ["O", 0.0407, 0.2389, 0.949], ["Ta", 0.3026, 0.8616, 0.9394]]}, "definitions": "The barrier for holes is the channel's valence edge less the insulator's, and that for electrons is the insulator's conduction edge less the channel's. By our own rule, the glass's valence edge passes over one filled level for every 20 anions, which in oxides usually puts it 0.2 to 0.7 eV under the highest, and with nitrogen can put it further. Its conduction edge passes over up to as many empty levels that are spread over fewer than ten atoms.", "run_times": ["r²SCAN and HSE06 on the channel's crystal in our DFT code (8 atoms): 64 s on 16 vCPUs (AMD EPYC).", "melt, quench and vibrations of the glass with PET-MAD, 6 runs (96 atoms): 707 to 2,110 s each on 4 vCPUs (AMD EPYC, Intel Xeon).", "r²SCAN relaxation of the glass in our DFT code, 6 runs (96 atoms): 249 to 568 s each on 16 vCPUs (AMD EPYC).", "levels of the glass in our DFT code, once with HSE06 and twice with dielectric-dependent PBE0, 6 runs (96 atoms): 239 to 573 s each on 16 vCPUs (AMD EPYC, Intel Xeon).", "melt and quench of the insulator on the channel with PET-MAD, 10 runs (244 atoms): 718 to 1,543 s each on 16 vCPUs (AMD EPYC, Intel Xeon).", "r²SCAN relaxation of the stack in our DFT code, 10 runs (244 atoms): 389 to 604 s each on 16 vCPUs (AMD EPYC, Intel Xeon)."]}